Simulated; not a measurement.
{"formula": "NaPt2Se3", "space_group": "P-3m1", "property": "orbital make-up of the electronic states", "method": {"name": "r²SCAN, with Löwdin's projections of the states", "program": "our DFT code", "known_error": "In our tests on 61 crystals, our DFT code and VASP agreed within 0.05 eV on a centre and 1 point on a share nine times in ten, but another choice of orbitals often changes a share by 10 to 60% of itself, and typically moves a centre by 0.1 eV, or by 0.3 for an early metal's d and 0.7 for a metal's p."}, "notes": ["Our DFT code projects the states on free atoms' orbitals, made orthogonal by Löwdin's method, and our own script averages over energy, so counts and shares are approximate.", "A shell's centre is the mean energy of the middle 80% of its filled states, over all its element's atoms, and its marks are the means around their 10% and 90% points. Its count includes its share of the bonds, so a formally empty shell has one too.", "Energies are from the valence-band top, and states are counted down to −12 eV, or −17 for Se 4p. A shell may have gaps between its marks, so its centre is a mean and needn't be a level. Weight in a distant band can pull a mark far out, and the centre too.", "The shares of the highest filled and the lowest empty state are means over any states that are degenerate with them. Those within 0.3 eV can differ, since a flatter band nearby can outweigh that state.", "The rest of the states lies in shells that aren't named, such as most elements' outer s, or in no orbital, as between the atoms. Most metals' empty p shells aren't projected on, so their neighbours' counts and shares take in part of that weight.", "These states are calculated without spin–orbit coupling, which would split Pt 5d and Se 4p.", "The remaining notes are on the crystal's structure and ground state.", "With spin–orbit coupling a gap in r²SCAN is usually too narrow, so it needn't be nearer the real one than the gap without."], "values": {"filled_shells": {"Pt 5d": {"electrons_per_atom": 8.7, "centre_eV": -2.66, "lower_mark_eV": -5.1, "upper_mark_eV": -0.8}, "Se 4p": {"electrons_per_atom": 4.4, "centre_eV": -3.05, "lower_mark_eV": -5.5, "upper_mark_eV": -0.4}}, "shares_within_0.3_eV_of_the_valence_band_top_percent": {"Se 4p": 63, "Pt 5d": 34, "the rest": 4}, "shares_within_0.3_eV_of_the_conduction_band_bottom_percent": {"Se 4p": 50, "Pt 5d": 34, "the rest": 17}, "shares_of_the_highest_filled_state_percent": {"Se 4p": 81, "Pt 5d": 15, "the rest": 4}, "shares_of_the_lowest_empty_state_percent": {"Se 4p": 46, "Pt 5d": 35, "the rest": 19}}, "structure": {"cell": {"a": 7.434, "c": 5.765}, "sites": [["Na", "2d", "1/3", "2/3", 0.3711], ["Pt", "1a", 0, 0, 0], ["Pt", "3e", 0.5, 0, 0], ["Se", "6i", 0.1711, 0.8289, 0.7845]], "relaxed_in": "r²SCAN", "starting_structure": "a calculated one from the Alexandria database"}, "ground_state": {"method": "r²SCAN", "program": "our DFT code", "energy_above_hull_meV_per_atom": 0, "magnetic_order": "none"}, "notes_on_the_results": {"notes": ["The remaining notes are on the crystal's structure and ground state.", "At its size, the gap in r²SCAN is typically 20 to 40% too narrow, by our tests, and can be under half the real one."]}, "run_times": {"this_property": ["Our DFT code, r²SCAN single point with density of states (12 atoms, 80 k-points, 810-point k-mesh for the density of states): 31 s on 16 vCPUs (Intel Xeon)."]}}